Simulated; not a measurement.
{"formula": "Tl2UTe2Br2", "space_group": "P-1", "property": "magnetic ground state among collinear orders", "method": {"name": "r²SCAN+rVV10", "program": "dft", "known_error": "On compounds of Ce, Yb and the actinides in our tests, it told rightly whether a magnet has a net moment or is an antiferromagnet in 29 of 41, and gave moments to 30 of 43 that have no magnetic order. Its competing phases and elements may have used any of our builds. Put on one zero, their energies agreed within 0.13 meV per atom in nine of ten, but about one magnetic run in fifty ended in another state."}, "notes": ["The moments are spins alone, and a site's is that within a sphere whose radius is about 0.4 of its atom's shortest bond.", "A label such as Te1 counts that element's sites, in the structure's order.", "The values with spin–orbit coupling rest on a further run, with no atom moved and the spins started along c. All the others leave it out. A small change in an actinide's spin doesn't show that the coupling matters little.", "A partly filled 5f shell has several states in r²SCAN, and a calculation can end in one that is up to 0.1 eV per atom above the lowest, with another gap and another ranking of the magnetic orders. An order of the 5f electrons can distort a crystal far more here than it really does: in our tests it strained a cubic one by 3.5%.", "The moments on uranium are the spins alone, without the orbital moment, which opposes the spin and is usually as large or larger. The real moments on uranium, and their order, may be quite different, or they may vanish.", "r²SCAN puts the filled 5f levels of uranium too high and the empty ones too low, so the real gap may be much wider than r²SCAN's.", "With spin–orbit coupling a gap in r²SCAN+rVV10 is usually too narrow, so it needn't be nearer the real one than the gap without."], "caution": "Some of these results are doubtful; see the notes after them.", "structure": {"cell": {"a": 5.982, "b": 7.606, "c": 11.452, "alpha": 76.56, "beta": 89.36, "gamma": 88.06}, "sites": [["Tl", "2i", 0.4405, 0.2792, 0.4293], ["Tl", "2i", 0.441, 0.7853, 0.922], ["U", "2i", 0.0003, 0.7493, 0.2497], ["Te", "1a", 0, 0, 0], ["Te", "1g", 0, 0.5, 0.5], ["Te", "2i", 0.4998, 0.2498, 0.7494], ["Br", "2i", 0.0559, 0.4538, 0.1523], ["Br", "2i", 0.0558, 0.9547, 0.6524]], "relaxed_in": "r²SCAN+rVV10", "starting_structure": "a calculated one from the Alexandria database"}, "values": {"magnetic_order": "antiferromagnetic", "kind_of_order_is_decided_in_this_method": true, "net_moment_μB_per_formula_unit": 0.0, "site_moments_μB": {"U": [1.98, -1.98], "Te1": [0.03, -0.03], "Br2": [0.03, -0.03], "Br1": [0.04, -0.04]}, "with_spin_orbit": {"sizes_of_spin_moments_μB": {"U": 1.84}}, "without_it_on_the_same_k_points": {"sizes_of_spin_moments_μB": {"U": 1.99}}}, "ground_state": {"method": "r²SCAN+rVV10", "program": "dft", "energy_above_hull_meV_per_atom": 121}, "notes_on_the_results": {"notes": ["By their coarse meshes of k-points, the list's energies can be several meV off.", "The crystal's relaxation began in space group I4/mmm with 7 atoms in the primitive cell, and didn't keep that symmetry.", "Spins are opposed in all of the U–U pairs at 5.98 Å and in half at 6.09 Å. The spins form (101) layers 2.6 Å apart, two up and two down. In the usual tetragonal axes of the undistorted crystal, they are (211) layers. The pairs that Te bridges at over 140° are U–Te–U at 5.98 Å (179°), all opposed; and U–Te–U at 6.09 Å (180°), half opposed. With its spins parallel, the net moment is 2.00 μB per formula unit, which counts the spin outside the spheres too.", "This is the lowest state found from 15 collinear starts. The list's distances and energies, per U, are from rougher runs with fewer k-points, on one structure from earlier in the search, far from the final one. With the two compared states relaxed and with the full k-points, this state lies 2.3 meV per U below parallel spins. In the list, the states at 0 and +10.9 are metals.", "The starting structure's symmetry leaves electrons in a partly filled degenerate level, which this order's lower symmetry splits. Parallel spins weren't found with the same distortion, so the small difference between the two may hold more than a coupling of the spins.", "Spin–orbit coupling, which the search of orders leaves out, splits an f shell's levels by itself, so the real crystal may gain nothing by distorting.", "The ground state's band edges weren't searched for again with spin–orbit coupling, so its gap with that may be too wide."]}}